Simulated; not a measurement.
{"formula": "C3H10N9NaO5", "space_group": "Pc", "property": "band gap", "method": {"name": "HSE06, without phonons or spin–orbit coupling, but for the values that name the coupling", "program": "dft"}, "notes": ["Coordinates of k are in the reciprocal axes of the conventional cell."], "values": {"band_gap_eV": 4.08, "gap_type": "indirect", "valence_top_at": "zone-boundary point k = (0.5, 0, 0)", "conduction_bottom_at": "zone-boundary point k = (0, 0.5, 0)", "least_direct_gap_eV": 4.18, "least_direct_gap_at": "zone-boundary point k = (0.5, 0, 0)", "band_gap_with_spin_orbit_eV": 4.07}, "structure": {"cell": {"a": 11.634, "b": 3.438, "c": 15.037, "beta": 121.76}, "sites": [["Na", "2a", -0.0013, 0.0576, -0.0014], ["C", "2a", 0.3614, 0.247, 0.215], ["C", "2a", 0.4329, 0.3126, 0.1603], ["C", "2a", 0.5751, 0.209, 0.2104], ["O", "2a", 0.0035, 0.264, 0.749], ["O", "2a", 0.0779, 0.4236, 0.4384], ["O", "2a", 0.4331, 0.4777, 0.5213], ["O", "2a", 0.6393, 0.2953, 0.9782], ["O", "2a", 0.9026, 0.4532, 0.5469], ["N", "2a", 0.2086, 0.8846, 0.746], ["N", "2a", 0.2334, 0.1208, 0.1693], ["N", "2a", 0.3156, 0.7679, 0.8331], ["N", "2a", 0.3625, 0.4629, 0.0678], ["N", "2a", 0.4143, 0.3171, 0.3167], ["N", "2a", 0.6505, 0.1979, 0.1663], ["N", "2a", 0.6538, 0.0939, 0.3095], ["N", "2a", 0.7737, 0.0755, 0.2378], ["N", "2a", 0.7748, 0.0149, 0.3234], ["H", "2a", 0.0568, 0.4811, 0.8699], ["H", "2a", 0.0757, 0.1032, 0.7512], ["H", "2a", 0.1755, 0.4543, 0.4849], ["H", "2a", 0.3679, 0.3623, 0.4488], ["H", "2a", 0.5617, 0.4457, 0.9231], ["H", "2a", 0.6446, 0.0814, 0.938], ["H", "2a", 0.627, 0.2455, 0.09], ["H", "2a", 0.807, 0.4875, 0.0167], ["H", "2a", 0.9375, 0.4143, 0.6217], ["H", "2a", 0.9345, 0.0845, 0.7422]], "relaxed_in": "r²SCAN+rVV10", "starting_structure": "a measured one from the Crystallography Open Database"}, "ground_state": {"method": "r²SCAN+rVV10", "program": "dft", "energy_above_hull_meV_per_atom": 256, "band_gap_eV": 3.15, "magnetic_order": "none"}, "notes_on_the_results": {"notes": ["The gap with spin–orbit coupling is HSE06's, less the 0.01 eV that the coupling takes from the gap in r²SCAN on this structure.", "The remaining notes are on the crystal's structure and ground state.", "Its volume ends 5% smaller than in the measured structure from which it began. The calculation leaves out thermal and zero-point expansion."], "on_the_method": {"known_error": "In our tests on crystals other than halides to which it gave 4 to 6 eV, HSE06 missed 14 measured band gaps by 0.4 eV on average, nearly always too narrow, and 28 edges of absorption by as much, either way."}}, "run_times": {"this_property": ["HSE06 single point with band energies (56 atoms, 18 k-points, bands at 7 k-points): 2.0 min on 16 vCPUs (AMD EPYC).", "r²SCAN single point, 2 runs (56 atoms): 12 s (24 k-points) and 25 s (72 k-points) on 16 vCPUs (AMD EPYC).", "r²SCAN single point with band energies, 2 runs (56 atoms, 24 k-points): 21 s (bands at 22 k-points) and 41 s (bands at 72 k-points) on 16 vCPUs (AMD EPYC).", "r²SCAN+SOC single point with band energies (56 atoms, 24 k-points, with a search for the band edges over many further k-points): 2.4 min on 16 vCPUs (AMD EPYC).", "Together these used 97 vCPU-minutes.", "Of these, the runs added for a study of the band edges with spin–orbit coupling (methods run: r²SCAN, r²SCAN+SOC) used 65 vCPU-minutes.", "A calculation may also rest on runs that weren't added for it."]}}